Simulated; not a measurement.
{"formula": "PuMgSbI", "space_group": "R-3m", "property": "band gap", "method": {"name": "HSE06, without phonons or spin–orbit coupling", "program": "dft", "known_error": "We have no test on such magnets, and in our tests on four magnetic dioxides of actinides HSE06 missed the measured gap by 0.3 eV on average."}, "notes": ["HSE06 with spin–orbit coupling isn't set up here for magnets.", "Spin–orbit coupling, which is left out, splits a partly filled f shell, and may change this gap markedly.", "Coordinates of k are in the reciprocal axes of the conventional cell.", "The remaining notes are on the crystal's structure and ground state.", "A partly filled 5f shell has several states in r²SCAN, and a calculation can end in one that is up to 0.1 eV per atom above the lowest, with another gap and another ranking of the magnetic orders. In our tests, r²SCAN's volumes for metals with moments on plutonium ran from 6% too small to 10% too large.", "The ground state's moments on plutonium are the spins alone, without the orbital moments that spin–orbit coupling brings. The real moments on plutonium, and their order, may be quite different, and in many such metals they vanish.", "DFT can miss strong correlation in the 5f bands of plutonium, so the real states at the Fermi level may be quite different.", "r²SCAN+rVV10 can give a metal moments that are too large, or that the real one lacks, and can choose the wrong order."], "caution": "Some of these results are doubtful; see the notes after them.", "values": {"band_gap_eV": 0.17, "gap_type": "indirect", "valence_top_at": "Γ", "conduction_bottom_at": "zone-boundary point k = (0, 0.5, 1)", "least_direct_gap_eV": 0.56, "least_direct_gap_at": "zone-boundary point k = (0, 0.5, 1)", "band_gap_with_spin_orbit_eV": null}, "structure": {"cell": {"a": 4.624, "c": 43.263}, "sites": [["Pu", "6c", 0, 0, 0.0864], ["Mg", "6c", 0, 0, 0.3101], ["Sb", "6c", 0, 0, 0.3772], ["I", "6c", 0, 0, 0.2049]], "relaxed_in": "r²SCAN+rVV10", "starting_structure": "a calculated one from the Alexandria database"}, "ground_state": {"method": "r²SCAN+rVV10", "program": "dft", "energy_above_hull_meV_per_atom": 37, "band_gap_eV": 0.0, "band_gap_with_spin_orbit_eV": 0.0, "magnetic_order": "antiferromagnetic"}, "notes_on_the_results": {"notes": ["HSE06's state is the lower of two that were found with the d or f orbitals filled differently, by 3 meV per atom.", "The remaining notes are on the crystal's structure and ground state.", "The pattern of the opposed spins is in doubt, since the order that was lowest in rougher runs seems to lack a change of structure by which the ground state gained.", "A distortion to a lower symmetry shifts atoms by up to 0.01 Å, which is averaged out in the structure that is given.", "Spin–orbit coupling takes the ground state's density of states at the Fermi level from 0.45 to 0.57 per eV per atom."]}, "run_times": {"this_property": ["HSE06 single point with band energies (8 atoms, 72 k-points, bands at 2 k-points, spin-polarised): 34 min on 16 vCPUs (Intel Xeon).", "HSE06 single point with band energies, 2 runs (8 atoms, 72 k-points, spin-polarised): 5.2 min (bands at 2 k-points) and 6.5 min (bands at 7 k-points) on 32 vCPUs (Intel Xeon).", "PBEsol+U single point, 2 runs (8 atoms, 12 k-points, spin-polarised): 17 to 20 s each on 4 vCPUs (Intel Xeon).", "PBEsol+U search for the lowest filling of the orbitals (8 atoms, 12 k-points, spin-polarised, light settings): 16 s on 4 vCPUs (Intel Xeon).", "Together these used 15 vCPU-hours."]}}